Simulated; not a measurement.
{"formula": "Fe2OF3", "space_group": "Imma", "property": "orbital make-up of the electronic states", "method": {"name": "r²SCAN+U (U = 2.5 eV on Fe), with Löwdin's projections of the states", "program": "our DFT code", "known_error": "In our tests on eleven compounds of Cr to Ni, VASP's U, which acts on other orbitals than our DFT code's, gave the d states 1 to 9 points more of the valence edge, in one made the lowest empty state another band's, and moved the d states' centre up by up to 0.4 eV and the anion's p down by up to 0.6 in the five where those were compared, while another choice of orbitals often changes a share by 10 to 60% of itself."}, "notes": ["Our DFT code projects the states on free atoms' orbitals, made orthogonal by Löwdin's method, and our own script averages over energy, so counts and shares are approximate.", "A shell's centre is the mean energy of the middle 80% of its filled states, over all its element's atoms, and its marks are the means around their 10% and 90% points. Its count includes its share of the bonds, so a formally empty shell has one too.", "What a shell has below the lowest energy that is counted, as in the 2s bands of N, O and F, is left out, so its count can be short.", "Energies are from the valence-band top, and states are counted down to −12 eV. A shell may have gaps between its marks, so its centre is a mean and needn't be a level. Weight in a distant band can pull a mark far out, and the centre too.", "The U lowers the filled states of the shell that it acts on and raises the empty ones, so these figures depend on its size.", "The shares of the highest filled and the lowest empty state are means over any states that are degenerate with them. Those within 0.3 eV can differ, since a flatter band nearby can outweigh that state.", "The rest of the states lies in shells that aren't named, such as most elements' outer s, or in no orbital, as between the atoms. Most metals' empty p shells aren't projected on, so their neighbours' counts and shares take in part of that weight.", "The remaining notes are on the crystal's structure and ground state.", "In our tests on five chlorides and bromides, the gap in r²SCAN with a U was up to 1.5 eV too narrow. We have tested no fluoride, whose gap may be several eV too narrow.", "r²SCAN+U can choose the wrong magnetic order, or give one to a crystal that really has none."], "caution": "The crystal's structure or ground state is in some doubt; see the notes after the results.", "values": {"filled_shells": {"Fe 3d": {"electrons_per_atom": 5.9, "centre_eV": -5.34, "lower_mark_eV": -8.7, "upper_mark_eV": -1.4}, "O 2p": {"electrons_per_atom": 5.2, "centre_eV": -3.77, "lower_mark_eV": -7.0, "upper_mark_eV": -2.0}, "F 2p": {"electrons_per_atom": 5.7, "centre_eV": -5.87, "lower_mark_eV": -7.7, "upper_mark_eV": -4.0}}, "shares_within_0.3_eV_of_the_valence_band_top_percent": {"Fe 3d": 96, "F 2p": 4}, "shares_within_0.3_eV_of_the_conduction_band_bottom_percent": {"Fe 3d": 94, "F 2p": 4, "O 2p": 2, "the rest": 1}, "shares_of_the_highest_filled_state_percent": {"Fe 3d": 97, "F 2p": 2}, "shares_of_the_lowest_empty_state_percent": {"Fe 3d": 97, "F 2p": 3}, "other_spins_edge_below_the_valence_band_top_eV": 1.27, "other_spins_edge_above_the_conduction_band_bottom_eV": 2.56, "top_and_bottom_have_opposite_spins": true}, "structure": {"cell": {"a": 6.149, "b": 6.856, "c": 6.594}, "sites": [["Fe", "4c", 0.25, 0.25, 0.25], ["Fe", "4e", 0, 0.25, 0.7117], ["O", "4e", 0, 0.25, 0.4226], ["F", "4e", 0, 0.25, 0.0336], ["F", "8g", 0.25, 0.5416, 0.25]], "relaxed_in": "r²SCAN+U (U = 2.5 eV on Fe)", "starting_structure": "a calculated one from the Materials Project"}, "ground_state": {"method": "r²SCAN+U", "program": "our DFT code", "energy_above_hull_meV_per_atom": 43, "magnetic_order": "ferrimagnetic"}, "notes_on_the_results": {"notes": ["The remaining notes are on the crystal's structure and ground state.", "Another structure of this formula, one from the Materials Project in space group Amm2, lies 14 meV per atom below the crystal.", "The electrons with a U may settle in several states, and this is the lowest that a search found in this cell."]}, "run_times": {"this_property": ["Our DFT code, r²SCAN+U single point with density of states (12 atoms, 7×7×7 k-mesh, 13×13×13 k-mesh for the density of states, spin-polarised): 50 s on 16 vCPUs (AMD EPYC)."]}}